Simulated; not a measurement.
{"formula": "Ca2Hf3O8", "space_group": "C2/m", "property": "electronic permittivity and Born charges", "method": {"name": "HSE06 perturbation theory, with the ions held, on the structure from r²SCAN", "program": "dft", "known_error": "In our tests of HSE06 on 19 crystals without moments, the electronic permittivity was typically 2% from the measured one, and at worst 35% too low."}, "notes": ["Those differ slightly, which adds to the error of any difference between the runs, and can by itself fail a check.", "The indices and the reflectance, at normal incidence, hold well below the gap and above the vibrations, and the polarisability is by Clausius and Mossotti's relation. A single permittivity is a mean over directions, and the single index and the reflectance follow from the mean electronic permittivity. The principal indices are listed lowest first, and the birefringence is their spread.", "Tensors have x along a and y in the plane of a and b, and a Born tensor is that of the atom at its site's listed position, with a row for each direction of the field. An element's sites are numbered in the structure's order.", "The structure's stability wasn't tested in HSE06.", "The values leave out spin–orbit coupling.", "The remaining notes are on the crystal's structure and ground state.", "The gap in r²SCAN is typically 20 to 30% too narrow, by our tests."], "caution": "Some of these results are doubtful; see the notes after them.", "values": {"electronic_permittivity": 3.41, "refractive_index": 1.85, "principal_refractive_indices": [1.74, 1.889, 1.908], "birefringence": 0.168, "reflectance_below_the_gap": 0.088, "electronic_polarisability_Å3_per_formula_unit": 19.5, "electronic_permittivity_tensor": [[3.08, 0, -0.16], [0, 3.64, 0], [-0.16, 0, 3.51]], "born_charges_e": [{"site": "Ca", "mean": 2.49, "tensor": [[2.92, 0, 0.21], [0, 2.23, 0], [0.3, 0, 2.33]]}, {"site": "Hf1", "mean": 4.74, "tensor": [[4.19, 0, -1.48], [0, 4.5, 0], [-1.82, 0, 5.54]]}, {"site": "Hf2", "mean": 4.52, "tensor": [[2.92, 0, -0.25], [0, 5.88, 0], [-0.19, 0, 4.75]]}, {"site": "O1", "mean": -2.41, "tensor": [[-1.71, 0, 0.14], [0, -2.64, 0], [0.19, 0, -2.88]]}, {"site": "O2", "mean": -2.29, "tensor": [[-2.17, 0, 0.49], [0, -3.31, 0], [0.47, 0, -1.4]]}, {"site": "O3", "mean": -2.34, "tensor": [[-2.03, -0.51, 0.07], [-0.56, -2.21, 0.31], [0.07, 0.33, -2.78]]}]}, "structure": {"cell": {"a": 11.298, "b": 6.449, "c": 5.379, "beta": 110.98}, "sites": [["Ca", "4i", 0.2796, 0, 0.8479], ["Hf", "2a", 0, 0, 0], ["Hf", "4h", 0, 0.2639, 0.5], ["O", "4i", 0.1012, 0, 0.4127], ["O", "4i", 0.396, 0, 0.5654], ["O", "8j", 0.1099, 0.2192, 0.8969]], "relaxed_in": "r²SCAN", "starting_structure": "a calculated one, made by putting other elements into a structure from the Materials Project or the Crystallography Open Database and relaxing it with the learned potential PET-OMat"}, "ground_state": {"method": "r²SCAN", "program": "dft", "energy_above_hull_meV_per_atom": 62, "magnetic_order": "none"}, "notes_on_the_results": {"notes": ["The field's k-mesh was a little too coarse. So HSE06's response is corrected by two thirds of the change that r²SCAN shows from that mesh to a converged one, since HSE06's electronic permittivity changed by about that share in our tests. Uncorrected, the mean electronic permittivity is 3.39.", "The remaining notes are on the crystal's structure and ground state.", "Learned potentials relaxed some other structures of this formula and put them higher, and DFT didn't calculate them, so one may still be lower."]}, "run_times": {"this_property": ["HSE06 single point (13 atoms, 16 k-points): 9 s on 16 vCPUs (AMD EPYC).", "HSE06 DFPT permittivity and Born charges with their ground state (13 atoms, 16 k-points): 6.5 min on 16 vCPUs (AMD EPYC).", "r²SCAN DFPT permittivity and Born charges with their ground state (13 atoms, 16 k-points): 73 s on 4 vCPUs (AMD EPYC).", "r²SCAN DFPT permittivity and Born charges with their ground state (13 atoms, 60 k-points, 60-point k-mesh for the density and further k-points of its own for the field's response): 17 s on 16 vCPUs (AMD EPYC).", "Together these used 1.9 vCPU-hours."]}}